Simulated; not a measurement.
{"formula": "LaRuRhAs2", "space_group": "I-4m2", "property": "Bader charges", "method": {"name": "r²SCAN, with Bader's analysis of the density", "program": "our DFT code", "known_error": "In our tests on over 100 crystals, our DFT code's and VASP's mean charges of an element differed by 0.01 e in the median, and by about 0.3 e at most, in perchlorates, where our DFT code's match a calculation with all the electrons."}, "notes": ["A Bader charge is not an oxidation state: in a salt it's usually smaller, and in an alloy it also counts how the atoms share the space.", "Our own script averages the atoms' charges, and gives any maximum of the density on a bond between two like atoms of a non-metal or metalloid to those atoms.", "Electrons between the atoms, as in an electride, count as an atom's unless the density has a maximum there."], "values": {"mean_charges_e": {"La": 1.55, "Ru": -0.21, "Rh": -0.39, "As": -0.48}, "mean_basin_volumes_Å3": {"La": 22.6, "Ru": 17.5, "Rh": 17.5, "As": 19.5}}, "structure": {"cell": {"a": 4.075, "c": 11.638}, "sites": [["La", "2a", 0, 0, 0], ["Ru", "2c", 0, 0.5, 0.25], ["Rh", "2d", 0, 0.5, 0.75], ["As", "4e", 0, 0, 0.3638]], "relaxed_in": "r²SCAN", "starting_structure": "a calculated one from the Alexandria database"}, "ground_state": {"method": "r²SCAN", "program": "our DFT code", "energy_above_hull_meV_per_atom": 32, "magnetic_order": "none"}, "run_times": {"this_property": ["Our DFT code, r²SCAN single point with Bader charges (5 atoms, 864 k-points): 17 s on 4 vCPUs (AMD EPYC)."]}}